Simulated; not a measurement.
{"formula": "SrGaF6", "space_group": "R-3m", "property": "magnetic ground state among collinear orders", "method": {"name": "r²SCAN", "program": "dft", "known_error": "On oxides and halides that come out as metals without a U in our tests, it told rightly whether a magnet has a net moment or is an antiferromagnet in 25 of 44, and gave moments to 32 of 38 that have no magnetic order. Its competing phases and elements may have used any of our builds. Put on one zero, their energies agreed within 0.13 meV per atom in nine of ten, but about one magnetic run in fifty ended in another state."}, "notes": ["The moments are spins alone, and a site's is that within a sphere whose radius is about 0.4 of its atom's shortest bond.", "r²SCAN can give a metal moments that are too large, or that the real one lacks, and can choose the wrong order."], "caution": "Some of these results are doubtful; see the notes after them.", "structure": {"cell": {"a": 7.032, "c": 7.082}, "sites": [["Sr", "3a", 0, 0, 0], ["Ga", "3b", 0, 0, 0.5], ["F", "18h", 0.1216, 0.8784, 0.6639]], "relaxed_in": "r²SCAN", "starting_structure": "a calculated one from the Alexandria database"}, "values": {"magnetic_order": "ferromagnetic", "kind_of_order_is_decided_in_this_method": false, "net_moment_μB_per_formula_unit": 1.0, "magnetisation_T": 0.12, "site_moments_μB": {"F": 0.16}, "spin_polarisation_at_fermi_level_percent": -100, "whole_band_gap_of_the_insulating_spin_eV": 7.85, "list_of_orders": [{"order": "parallel spins", "energy_meV_per_magnetic_atom": 0}, {"order": "spins opposed in none of the F–F pairs at 2.57 Å and all at 2.64 Å", "energy_meV_per_magnetic_atom": 1.5}, {"order": "spins opposed in half of the F–F pairs at 2.57 Å and all at 2.64 Å (0.2 μB on only 1/3 of the F)", "energy_meV_per_magnetic_atom": 10.6}, {"order": "no moments", "energy_meV_per_magnetic_atom": 17.4}]}, "ground_state": {"method": "r²SCAN", "program": "dft", "energy_above_hull_meV_per_atom": 108}, "notes_on_the_results": {"notes": ["By their coarse meshes of k-points, the list's energies can be several meV off.", "The polarisation is averaged over about 0.1 eV, and is negative since it favours the minority spin.", "In a separate calculation of its elastic constants at 0 K, a strain lowered the structure's energy, so it came out mechanically unstable. These values are for it undistorted.", "The magnetic order is undecided, since the lowest states are too close to rank with confidence. One of them has opposed spins and no net moment, and the values are for another.", "This is the lowest state found from 12 collinear starts. The list's distances and energies, per F, are from rougher runs with fewer k-points, on the structure relaxed from parallel spins. With the full k-points, and relaxed only where that promised a gain, the best other state lies 1.1 meV per F higher.", "It is a half-metal, with its gap in the majority spin. The crystal's carriers and moments are those of holes in its anions' p bands. A functional without exact exchange spreads such holes too far, and so can a hybrid on the same symmetric structure. A real crystal would probably trap them, on single anions or in bonds between two, and not be a magnetic metal."]}}